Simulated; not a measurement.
{"formula": "La3PtSi3", "space_group": "Imm2", "property": "plasma frequency and Fermi velocity", "method": {"name": "r²SCAN", "program": "The DFT code and BoltzTraP2 26.3.1", "known_error": "In our tests on 28 metals, its plasma frequencies missed the measured ones by 13% in the median and were mostly too high, most of all in the magnets Fe and FeSn, at 1.7 and 2.6 times the measured."}, "notes": ["BoltzTraP2 interpolated the bands from 554 irreducible k-points. The sums over the Fermi surface are at 300 K, without spin–orbit coupling. The plasma frequency is Drude's, unscreened. All electrons are taken to have one mean free path λ, which isn't calculated. Correlations that make electrons heavier are left out.", "These are the figures of the magnetic order that is given, and can change much with that order."], "caution": "The crystal's structure or ground state is in some doubt; see the notes after the results.", "values": {"plasma_frequency_eV": 1.8, "rms_fermi_velocity_1e5_m_per_s": 2.33, "resistivity_times_mean_free_path_1e-16_ohm_m2": 39.5, "lowest_plasma_frequency_eV": 0.86, "highest_plasma_frequency_eV": 2.3, "resistivity_times_mean_free_path_along_best_axis_1e-16_ohm_m2": 25.4, "resistivity_times_mean_free_path_along_worst_axis_1e-16_ohm_m2": 139, "spin_polarisation_of_current_percent": 15}, "structure": {"cell": {"a": 4.153, "b": 4.423, "c": 18.684}, "sites": [["La", "2a", 0, 0, 0], ["La", "2a", 0, 0, 0.3671], ["La", "2b", 0, 0.5, 0.6833], ["Pt", "2b", 0, 0.5, 0.2487], ["Si", "2a", 0, 0, 0.5459], ["Si", "2a", 0, 0, 0.8207], ["Si", "2b", 0, 0.5, 0.1213]], "relaxed_in": "r²SCAN", "starting_structure": "a calculated one from the Alexandria database"}, "ground_state": {"method": "r²SCAN", "program": "dft", "energy_above_hull_meV_per_atom": 37, "magnetic_order": "ferromagnetic", "kind_of_order_is_decided_in_this_method": false}, "notes_on_the_results": {"notes": ["The plasma frequency is 2.30 eV along a, 1.92 along b and 0.86 along c, with a root mean square of 1.80.", "The resistivity times λ is 25.4 × 10⁻¹⁶ Ω m² along a, 34.0 along b and 139 along c, with a harmonic mean of 39.5.", "The mean plasma frequency is 1.37 eV for the majority spin and 1.17 eV for the minority spin, which add in squares. In these sums the two spins have 0.36 and 0.20 states per eV and atom, with root-mean-square velocities of 2.21 and 2.51 × 10⁵ m/s. With one relaxation time, the current's spin polarisation is 15%, in favour of the majority spin.", "The remaining notes are on the crystal's structure and ground state.", "The magnetic order is undecided, since a rougher run with opposed spins, which are slight within the atomic spheres, ended near or below parallel spins and wasn't followed up. DFT often gives a metal weak moments that the real one lacks, so this one's may not be real."]}, "run_times": {"this_property": ["r²SCAN single point with band energies, 5 runs (7 atoms, 512 k-points, spin-polarised): from 25 s (bands at 93 k-points) to 51 s (bands at 320 k-points) on 16 vCPUs (AMD EPYC), summing to 3.3 min.", "BoltzTraP2, band interpolation and Boltzmann transport, 3 runs (7 atoms, 10 bands): from 3 s (214 irreducible k-points) to 4 s (554 irreducible k-points) on 4 vCPUs (AMD EPYC), summing to 11 s.", "Together these used 54 vCPU-minutes."]}}